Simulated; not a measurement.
{"formula": "C15H13N3OS2", "space_group": "P-1", "property": "orbital make-up of the electronic states", "method": {"name": "r²SCAN+rVV10, with Löwdin's projections of the states", "program": "our DFT code", "known_error": "In our tests on 61 crystals, our DFT code and VASP agreed within 0.05 eV on a centre and 1 point on a share nine times in ten, but another choice of orbitals often changes a share by 10 to 60% of itself, and typically moves a centre by 0.1 eV, or by 0.3 for an early metal's d and 0.7 for a metal's p."}, "notes": ["Our DFT code projects the states on free atoms' orbitals, made orthogonal by Löwdin's method, and our own script averages over energy, so counts and shares are approximate.", "A shell's centre is the mean energy of the middle 80% of its filled states, over all its element's atoms, and its marks are the means around their 10% and 90% points. Its count includes its share of the bonds, so a formally empty shell has one too.", "What a shell has below the lowest energy that is counted, as in the 2s bands of N, O and F, is left out, so its count can be short.", "Energies are from the valence-band top, and states are counted down to −12 eV. A shell may have gaps between its marks, so its centre is a mean and needn't be a level. Weight in a distant band can pull a mark far out, and the centre too.", "The shares of the highest filled and the lowest empty state are means over any states that are degenerate with them. Those within 0.3 eV can differ, since a flatter band nearby can outweigh that state.", "The rest of the states lies in shells that aren't named, such as most elements' outer s, or in no orbital, as between the atoms.", "The remaining notes are on the crystal's structure and ground state.", "In a crystal of molecules, the gap in r²SCAN+rVV10 was typically 35 to 45% narrower than by G₀W₀ in our tests."], "values": {"filled_shells": {"C 2p": {"electrons_per_atom": 2.7, "centre_eV": -5.0, "lower_mark_eV": -9.1, "upper_mark_eV": -1.2}, "H 1s": {"electrons_per_atom": 0.7, "centre_eV": -5.73, "lower_mark_eV": -9.6, "upper_mark_eV": -3.3}, "O 2p": {"electrons_per_atom": 4.6, "centre_eV": -3.49, "lower_mark_eV": -7.0, "upper_mark_eV": -0.9}, "N 2p": {"electrons_per_atom": 3.6, "centre_eV": -4.53, "lower_mark_eV": -9.9, "upper_mark_eV": -1.0}, "S 3p": {"electrons_per_atom": 3.8, "centre_eV": -3.38, "lower_mark_eV": -7.5, "upper_mark_eV": -0.4}}, "shares_within_0.3_eV_of_the_valence_band_top_percent": {"C 2p": 50, "S 3p": 36, "N 2p": 8, "O 2p": 3, "H 1s": 1, "the rest": 2}, "shares_within_0.3_eV_of_the_conduction_band_bottom_percent": {"C 2p": 61, "N 2p": 12, "S 3p": 11, "O 2p": 6, "H 1s": 1, "the rest": 8}, "shares_of_the_highest_filled_state_percent": {"C 2p": 44, "S 3p": 42, "N 2p": 7, "O 2p": 4, "H 1s": 1, "the rest": 2}, "shares_of_the_lowest_empty_state_percent": {"C 2p": 61, "N 2p": 16, "O 2p": 7, "S 3p": 7, "H 1s": 2, "the rest": 7}}, "structure": {"cell": {"a": 8.117, "b": 8.987, "c": 10.934, "alpha": 73.78, "beta": 89.37, "gamma": 69.23}, "sites": [["C", "2i", 0.0339, 0.2305, 0.4723], ["C", "2i", 0.0413, 0.3022, 0.6717], ["C", "2i", 0.1085, 0.2474, 0.1302], ["C", "2i", 0.1073, 0.7377, 0.294], ["C", "2i", 0.1109, 0.2848, 0.5553], ["C", "2i", 0.1146, 0.8076, 0.4921], ["C", "2i", 0.1215, 0.1276, 0.0682], ["C", "2i", 0.1836, 0.7928, 0.3766], ["C", "2i", 0.2127, 0.5866, 0.9241], ["C", "2i", 0.2651, 0.3835, 0.6864], ["C", "2i", 0.2864, 0.0045, 0.0771], ["C", "2i", 0.3511, 0.4279, 0.9101], ["C", "2i", 0.4036, 0.127, 0.2061], ["C", "2i", 0.4295, 0.0038, 0.146], ["C", "2i", 0.4484, 0.8716, 0.7144], ["H", "2i", 0.007, 0.1336, 0.0152], ["H", "2i", 0.035, 0.5349, 0.83], ["H", "2i", 0.089, 0.218, 0.3835], ["H", "2i", 0.1615, 0.723, 0.2052], ["H", "2i", 0.1766, 0.8509, 0.555], ["H", "2i", 0.2988, 0.8249, 0.3508], ["H", "2i", 0.3025, 0.9093, 0.0301], ["H", "2i", 0.3047, 0.3242, 0.9366], ["H", "2i", 0.3194, 0.9401, 0.7406], ["H", "2i", 0.4727, 0.3982, 0.9687], ["H", "2i", 0.4543, 0.9305, 0.613], ["H", "2i", 0.4398, 0.0896, 0.8469], ["H", "2i", 0.4597, 0.7443, 0.7242], ["O", "2i", 0.2514, 0.6748, 0.9773], ["N", "2i", 0.0474, 0.6187, 0.8731], ["N", "2i", 0.1306, 0.36, 0.7428], ["N", "2i", 0.2452, 0.2475, 0.1974], ["S", "2i", 0.2968, 0.3396, 0.5399], ["S", "2i", 0.4158, 0.447, 0.7485]], "relaxed_in": "r²SCAN+rVV10", "starting_structure": "a measured one from the Crystallography Open Database"}, "ground_state": {"method": "r²SCAN+rVV10", "program": "our DFT code", "energy_above_hull_meV_per_atom": 199, "magnetic_order": "none"}, "run_times": {"this_property": ["Our DFT code, r²SCAN+rVV10 single point with density of states (68 atoms, 36 k-points, 336-point k-mesh for the density of states): 6.8 min on 16 vCPUs (Intel Xeon)."]}}